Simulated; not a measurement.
{"formula": "La3Zn4In7", "space_group": "C2/m", "property": "electric field gradients and quadrupole couplings", "method": {"name": "r²SCAN", "program": "dft", "known_error": "In our tests on 74 crystals, 83 quadrupole couplings of various elements lay typically 10% from the measured ones, and within 25% four times in five, though small ones can be far off."}, "notes": ["The gradients are for atoms at rest. Vzz is the tensor's principal value of largest size. A coupling is the size of eQVzz/h, for the isotope's tabulated quadrupole moment Q (Stone, IAEA, INDC(NDS)-0833, 2021). A site's number counts its element's sites in the structure's order.", "Spin–orbit coupling is left out, which can move the gradients at and beside In. In our tests it moved some heavy elements' by next to nothing, and Bi's in Bi₂Se₃ by over half."], "caution": "Some of these results are doubtful; see the notes after them.", "values": {"sites": {"La1": {"Vzz_1e21_V_per_m2": -3.78, "asymmetry": 0.96, "isotope": "139La", "quadrupole_coupling_size_MHz": 18.8, "highest_NQR_line_MHz": 3.63}, "La2": {"Vzz_1e21_V_per_m2": 3.68, "asymmetry": 0.79, "isotope": "139La", "quadrupole_coupling_size_MHz": 18.3, "highest_NQR_line_MHz": 3.66}, "Zn1": {"Vzz_1e21_V_per_m2": 3.4, "asymmetry": 0.77, "isotope": "67Zn", "quadrupole_coupling_size_MHz": 10.0, "highest_NQR_line_MHz": 2.76}, "Zn2": {"Vzz_1e21_V_per_m2": 0.64, "asymmetry": 0.56, "isotope": "67Zn", "quadrupole_coupling_size_MHz": 1.88, "highest_NQR_line_MHz": 0.536}, "In1": {"Vzz_1e21_V_per_m2": 10.4, "asymmetry": 0.89, "Vzz_axis": "at 56° to its shortest bond (to Zn)", "isotope": "115In", "quadrupole_coupling_size_MHz": 194, "highest_NQR_line_MHz": 30.2}, "In2": {"Vzz_1e21_V_per_m2": -12.6, "asymmetry": 0.37, "Vzz_axis": "at 43° to its shortest bond (to Zn)", "isotope": "115In", "quadrupole_coupling_size_MHz": 235, "highest_NQR_line_MHz": 38.8}, "In3": {"Vzz_1e21_V_per_m2": -2.37, "asymmetry": 0.95, "Vzz_axis": "along b", "isotope": "115In", "quadrupole_coupling_size_MHz": 44.3, "highest_NQR_line_MHz": 6.81}, "In4": {"Vzz_1e21_V_per_m2": 8.02, "asymmetry": 0.96, "Vzz_axis": "along b", "isotope": "115In", "quadrupole_coupling_size_MHz": 150, "highest_NQR_line_MHz": 23.0}}}, "structure": {"cell": {"a": 17.277, "b": 4.597, "c": 10.566, "beta": 127.11}, "sites": [["La", "2a", 0, 0, 0], ["La", "4i", 0.3159, 0, 0.3292], ["Zn", "4i", 0.1392, 0, 0.4143], ["Zn", "4i", 0.3404, 0, 0.9525], ["In", "2c", 0, 0, 0.5], ["In", "4i", 0.1625, 0, 0.9016], ["In", "4i", 0.3338, 0, 0.697], ["In", "4i", 0.4896, 0, 0.2724]], "relaxed_in": "r²SCAN", "starting_structure": "a calculated one from the Alexandria database"}, "ground_state": {"method": "r²SCAN", "program": "dft", "energy_above_hull_meV_per_atom": 43, "magnetic_order": "none"}, "notes_on_the_results": {"notes": ["At In3, a coarser mesh of k-points changes the gradient by 6%.", "By Löwdin's projections, In1's p orbital along the axis of Vzz holds 0.58 electrons, and the two across it 0.76 each on average; In2's p orbital along the axis of Vzz holds 0.98 electrons, and the two across it 0.74 each on average; In4's p orbital along the axis of Vzz holds 0.72 electrons, and the two across it 0.81 each on average. These counts move charge from anions to cations, so they compare only between sites with like neighbours, and to about 0.03 electron. In our tests such counts followed large changes of a gradient, but not always those of about 10%.", "At La1, La2, Zn1 and Zn2, a coarser mesh of k-points may change the gradient by up to a quarter, or by 0.04 × 10²¹ V/m² where it is small.", "Where the asymmetry is near 1, Vzz's sign and axis say little."]}, "run_times": {"this_property": ["r²SCAN single point with electric field gradients, 2 runs (14 atoms): 14 s (288 k-points) and 27 s (576 k-points) on 16 vCPUs (AMD EPYC).", "r²SCAN single point (14 atoms, 288 k-points): 16 s on 16 vCPUs (AMD EPYC).", "Together these used 15 vCPU-minutes."]}}